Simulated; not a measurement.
{"formula": "LaPd3", "space_group": "Pm-3m", "property": "relaxed structure and ground state", "method": {"name": "PBEsol", "program": "dft", "in_general": "The crystal is relaxed with density functional theory in a plane-wave PAW code, using PBEsol, a GGA functional, with spin. DFT starts from a learned potential's guess (PET-MAD or PET-OMat) where that lies near the starting structure, and from the starting structure too where the guess goes far. A few collinear magnetic orders are tried wherever a moment survives, and the relaxation keeps the starting symmetry unless such an order lowers it. All this is at 0 K, for perfectly ordered crystals, without zero-point energy, spin–orbit coupling, a Hubbard U or long-range dispersion forces."}, "structure": {"cell": {"a": 4.151}, "sites": [["La", "1a", 0, 0, 0], ["Pd", "3c", 0, 0.5, 0.5]], "relaxed_in": "PBEsol", "starting_structure": "a measured one from the Crystallography Open Database", "before_relaxation": {"space_group": "Pm-3m", "cell": {"a": 4.228}, "sites": [["La", "1a", 0, 0, 0], ["Pd", "3c", 0, 0.5, 0.5]]}}, "values": {"volume_Å3_per_atom": 17.88, "density_g_per_cm3": 10.64, "formation_energy_eV_per_atom": -0.786, "band_gap_eV": 0.0, "magnetic_order": "none"}, "measured": ["Measured at an unlisted temperature: a = 4.228 Å (Croft and Levine, Journal of Applied Physics 53, 2122, 1982; COD 1523422). The relaxed volume is 5.4% smaller."], "notes_on_the_results": {"notes": ["Relaxed LaPd₃: space group Pm-3m, 4 atoms in the primitive cell, 17.88 Å³ per atom, 10.64 g/cm³", "Neighbours: La has 12 Pd at 2.94 Å [cuboctahedron]. Pd has 4 La at 2.94 Å and 8 Pd at 2.94 Å [cuboctahedron].", "Formation energy: −0.786 eV per atom, from double hcp La (space group P6_3/mmc) and fcc Pd (space group Fm-3m).", "Magnetism: no moments. No lower state came from starting with parallel spins.", "Band gap (PBEsol): none, so it is a metal. The density of states at the Fermi level, averaged over about 0.1 eV, is 0.23 per eV per atom."]}, "run_times": {"this_calculation": ["PBEsol single point, 4 runs (4 atoms): from 4 s (128 k-points, spin-polarised) to 4 s (500 k-points, spin-polarised, light settings) on 4 vCPUs (AMD EPYC), summing to 16 s.", "PBEsol relaxation, 2 runs (4 atoms, 5 steps): 4 s (500 k-points) and 12 s (3,456 k-points) on 4 vCPUs (AMD EPYC).", "PBEsol single point with band energies (4 atoms, 686 k-points, bands at 118 k-points): 6 s on 4 vCPUs (AMD EPYC).", "Together these used 2.5 vCPU-minutes."]}}